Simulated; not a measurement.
{"series": "Loss of X from Al(NMe2)X2 as a radical, in the gas", "what_changes": "the ligand X", "about": "These values are gathered from the members' own records, and the series may have further members that aren't given here. A pair of members is compared in the methods that have both. The methods disagree on it if two put it in opposite orders, each by more than any stated margin, and it's otherwise too close to tell if one is within that margin. Signs are counted likewise. A percentage is null where the mean size is within the margin. Agreement between methods doesn't show that they're right.", "quantities": [{"quantity": "the reaction's enthalpy at 298 K, in kJ/mol", "methods_and_checks": ["Single points, in Gaussian bases, on PBE0-D3(BJ) structures, with shared vibrational and spin–orbit terms. CCSD(T) is in a triple-zeta basis, with MP2's correction to quadruple zeta. A member may never have been made. The check that follows covers only the members that are marked as within it. On 36 measured main-group bond enthalpies (nearly all to H, halogens or alkyls, and none of them to Ga or In), ωB97M-V is off by a mean of 10 kJ/mol (3.1%), and passes the marks that were set beforehand."], "members": [{"member": "AlH2(NMe2) (X = H)", "ωB97M-V": 367.9, "PBE0-D3(BJ)": 338.3, "r²SCAN-D4": 341.4, "ωB97M(2)": 361.2, "CCSD(T)": 360.0}, {"member": "AlMe2(NMe2) (X = Me)", "ωB97M-V": 362.5, "PBE0-D3(BJ)": 335.3, "r²SCAN-D4": 322.0, "ωB97M(2)": 354.4, "CCSD(T)": 347.3}, {"member": "AlCl2(NMe2) (X = Cl)", "ωB97M-V": 505.8, "PBE0-D3(BJ)": 482.5, "r²SCAN-D4": 486.1, "ωB97M(2)": 494.0, "CCSD(T)": 492.0}, {"member": "Al(NH2)2(NMe2) (X = NH2, amido)", "ωB97M-V": 458.9, "PBE0-D3(BJ)": 426.8, "r²SCAN-D4": 420.9, "ωB97M(2)": 448.2, "CCSD(T)": 444.9}, {"member": "Al(NMe2)(OH)2 (X = OH, hydroxo)", "ωB97M-V": 543.7, "PBE0-D3(BJ)": 512.0, "r²SCAN-D4": 514.6, "ωB97M(2)": 535.3, "CCSD(T)": 538.0}, {"member": "Al(NMe2)(OiPr)2 (X = OiPr, isopropoxo)", "ωB97M-V": 493.0, "PBE0-D3(BJ)": 457.4, "r²SCAN-D4": 454.4, "ωB97M(2)": 484.4, "CCSD(T)": 490.9}], "agreement": {"margin": 4.0, "all methods": {"on_each_member's_sign": {"agree": 6, "disagree": 0}, "on_each_pair's_order": {"agree": 13, "disagree": 0, "too_close_to_tell": 2}}, "PBE0-D3(BJ) against ωB97M-V": {"on_each_member's_sign": {"agree": 6, "disagree": 0}, "on_each_pair's_order": {"agree": 14, "disagree": 0, "too_close_to_tell": 1}, "mean_difference": -29.9, "mean_absolute_difference_as_percent_of_the_mean_size": 6.6, "mean_absolute_difference_in_changes_between_members_as_percent_of_their_mean_size": 5.8}, "r²SCAN-D4 against ωB97M-V": {"on_each_member's_sign": {"agree": 6, "disagree": 0}, "on_each_pair's_order": {"agree": 15, "disagree": 0}, "mean_difference": -32.1, "mean_absolute_difference_as_percent_of_the_mean_size": 7.0, "mean_absolute_difference_in_changes_between_members_as_percent_of_their_mean_size": 11.0}, "ωB97M(2) against ωB97M-V": {"on_each_member's_sign": {"agree": 6, "disagree": 0}, "on_each_pair's_order": {"agree": 15, "disagree": 0}, "mean_difference": -9.05, "mean_absolute_difference_as_percent_of_the_mean_size": 2.0, "mean_absolute_difference_in_changes_between_members_as_percent_of_their_mean_size": 2.5}, "CCSD(T) against ωB97M-V": {"on_each_member's_sign": {"agree": 6, "disagree": 0}, "on_each_pair's_order": {"agree": 14, "disagree": 0, "too_close_to_tell": 1}, "mean_difference": -9.78, "mean_absolute_difference_as_percent_of_the_mean_size": 2.1, "mean_absolute_difference_in_changes_between_members_as_percent_of_their_mean_size": 7.1}}}, {"quantity": "the length of the bond that breaks, in Å", "methods_and_checks": ["Relaxed in PBE0-D3(BJ), in the DFT code. On 33 measured gas-phase bond lengths, PBE0-D3(BJ) is off by a mean of 0.009 Å (0.5%), and passes the marks that were set beforehand."], "members": [{"member": "AlH2(NMe2) (X = H)", "PBE0-D3(BJ)": 1.583}, {"member": "AlMe2(NMe2) (X = Me)", "PBE0-D3(BJ)": 1.956}, {"member": "AlCl2(NMe2) (X = Cl)", "PBE0-D3(BJ)": 2.084}, {"member": "Al(NH2)2(NMe2) (X = NH2, amido)", "PBE0-D3(BJ)": 1.771}, {"member": "Al(NMe2)(OH)2 (X = OH, hydroxo)", "PBE0-D3(BJ)": 1.695}, {"member": "Al(NMe2)(OiPr)2 (X = OiPr, isopropoxo)", "PBE0-D3(BJ)": 1.686}]}]}